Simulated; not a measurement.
{"formula": "LaFe6Sn6", "space_group": "P6/mmm", "property": "Bader charges", "method": {"name": "r²SCAN, with Bader's analysis of the density", "program": "our DFT code", "known_error": "In our tests on over 100 crystals, our DFT code's and VASP's mean charges of an element differed by 0.01 e in the median, and by about 0.3 e at most, in perchlorates, where our DFT code's match a calculation with all the electrons."}, "notes": ["Sites are numbered by element in the order of the structure's list, and are given only where an element's atoms differ by 0.05 e or more.", "A Bader charge is not an oxidation state: in a salt it's usually smaller, and in an alloy it also counts how the atoms share the space.", "Our own script averages the atoms' charges, and gives any maximum of the density on a bond between two like atoms of a non-metal or metalloid to those atoms.", "Electrons between the atoms, as in an electride, count as an atom's unless the density has a maximum there.", "The values leave out spin–orbit coupling.", "The remaining notes are on the crystal's structure and ground state.", "r²SCAN puts the magnetic metals Cr, Fe and Co too low in energy beside many of their compounds, so one that has been made can seem unstable, most of all where that element is among its competing phases. r²SCAN puts grey tin, the reference for Sn, about 0.1 eV per atom too far below white tin, the metal (against the real difference in Mehl et al., arXiv:2010.07168). So a metal's formation energy can be about 0.1 eV too high for each Sn atom, as our fit to measured intermetallics also finds, with a wide scatter. That changes its energy above the hull only where elemental Sn is a competing phase.", "r²SCAN can give a metal moments that are too large, or that the real one lacks, and can choose the wrong order."], "structure": {"cell": {"a": 5.497, "c": 9.079}, "sites": [["La", "1a", 0, 0, 0], ["Fe", "6i", 0.5, 0, 0.2472], ["Sn", "2c", "1/3", "2/3", 0], ["Sn", "2d", "1/3", "2/3", 0.5], ["Sn", "2e", 0, 0, 0.3416]], "relaxed_in": "r²SCAN", "starting_structure": "a guess, made by putting other elements into a known structure and scaling its cell"}, "values": {"mean_charges_e": {"La": 1.25, "Fe": 0.05, "Sn": -0.26}, "charges_of_unlike_sites_e": {"Sn1": -0.45, "Sn2": -0.08, "Sn3": -0.25}, "mean_basin_volumes_Å3": {"La": 20.6, "Fe": 14.1, "Sn": 22.1}}, "ground_state": {"method": "r²SCAN", "program": "our DFT code", "energy_above_hull_meV_per_atom": 125, "magnetic_order": "antiferromagnetic"}, "run_times": {"this_property": ["Our DFT code, r²SCAN single point with Bader charges (26 atoms, 243 k-points, spin-polarised): 1.9 min on 16 vCPUs (Intel Xeon)."]}}